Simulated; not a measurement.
{"formula": "VNi3", "space_group": "I4/mmm", "property": "relaxed structure and ground state", "method": {"name": "optB88-vdW", "program": "VASP 6.6.1", "in_general": "The crystal is relaxed with density functional theory in VASP, a plane-wave PAW code, using optB88-vdW, a nonlocal van der Waals functional, with spin. DFT starts from a learned potential's guess (PET-MAD or PET-OMat) where that lies near the starting structure, and from the starting structure too where the guess goes far. A few collinear magnetic orders are tried wherever a moment survives, and the relaxation keeps the starting symmetry unless such an order lowers it. All this is at 0 K, for perfectly ordered crystals, without zero-point energy, spin–orbit coupling or a Hubbard U. VASP gives the energies, forces and stresses, and our own optimiser moves the atoms and the cell, with the stress corrected for the finite cutoff."}, "values": {"volume_Å3_per_atom": 11.16, "density_g_per_cm3": 8.44, "formation_energy_eV_per_atom": -0.258, "band_gap_eV": 0.0, "magnetic_order": "none"}, "structure": {"cell": {"a": 3.522, "c": 7.198}, "sites": [["V", "2a", 0, 0, 0], ["Ni", "2b", 0, 0, 0.5], ["Ni", "4d", 0, 0.5, 0.25]], "relaxed_in": "optB88-vdW", "starting_structure": "a measured one from the Crystallography Open Database", "before_relaxation": {"space_group": "I4/mmm", "cell": {"a": 3.54, "c": 7.22}, "sites": [["V", "2a", 0, 0, 0], ["Ni", "2b", 0, 0, 0.5], ["Ni", "4d", 0, 0.5, 0.25]]}}, "measured": ["Measured at an unlisted temperature: a = 3.540 Å and c = 7.220 Å (High Temp. Alloys: Theory Des., Conf. Proc., page 115, 1984; COD 1537762). The relaxed volume is 1.3% smaller."], "notes_on_the_results": {"notes": ["Relaxed VNi₃: space group I4/mmm, 4 atoms in the primitive cell, 11.16 Å³ per atom, 8.44 g/cm³", "Neighbours: V has 12 Ni (4 at 2.49 and 8 at 2.52 Å) [cuboctahedron]. Ni1 has 4 V at 2.49 Å and 8 Ni at 2.52 Å [cuboctahedron]. Ni2 has 8 Ni (4 at 2.49 and 4 at 2.52 Å) and 4 V at 2.52 Å [cuboctahedron]. The shortest V–V distance is 3.52 Å.", "Formation energy: −0.258 eV per atom, from bcc V (space group Im-3m) and ferromagnetic fcc Ni (space group Fm-3m).", "Magnetism: no moments. No lower state came from starting with parallel or opposed spins.", "Band gap (optB88-vdW): none, so it is a metal. The density of states at the Fermi level, averaged over about 0.1 eV, is 0.65 per eV per atom."]}, "run_times": {"this_calculation": ["VASP, optB88-vdW single point, 8 runs (light settings): from 34 s (4 atoms, 600 k-points) to 6.1 min (8 atoms, 300 k-points, spin-polarised) on 16 vCPUs (AMD EPYC), summing to 18 min.", "The learned potential PET-OMat, finite-difference Hessian to precondition DFT's relaxation, 2 runs (4 atoms): 8 to 9 s each on 4 vCPUs (AMD EPYC).", "VASP, optB88-vdW relaxation, 2 runs (4 atoms, 3 steps): 2.5 min (400 k-points) and 4.1 min (15×15×15 k-mesh) on 16 vCPUs (AMD EPYC).", "VASP, optB88-vdW single point with band energies (4 atoms, 972 k-points, bands at 307 k-points): 2.1 min on 16 vCPUs (AMD EPYC).", "Together these used 7.0 vCPU-hours."]}}